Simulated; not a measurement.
{"formula": "Pd3Au4Bi", "space_group": "Immm", "property": "Bader charges", "method": {"name": "r²SCAN, with Bader's analysis of the density", "program": "our DFT code", "known_error": "In our tests on over 100 crystals, our DFT code's and VASP's mean charges of an element differed by 0.01 e in the median, and by about 0.3 e at most, in perchlorates, where our DFT code's match a calculation with all the electrons."}, "notes": ["Sites are numbered by element in the order of the structure's list, and are given only where an element's atoms differ by 0.05 e or more.", "A Bader charge is not an oxidation state: in a salt it's usually smaller, and in an alloy it also counts how the atoms share the space.", "Our own script averages the atoms' charges, and gives any maximum of the density on a bond between two like atoms of a non-metal or metalloid to those atoms.", "Electrons between the atoms, as in an electride, count as an atom's unless the density has a maximum there.", "The values leave out spin–orbit coupling."], "values": {"mean_charges_e": {"Pd": -0.05, "Au": -0.15, "Bi": 0.77}, "charges_of_unlike_sites_e": {"Au1": -0.12, "Au2": -0.19}, "mean_basin_volumes_Å3": {"Pd": 16.5, "Au": 18.3, "Bi": 18.9}}, "structure": {"cell": {"a": 4.731, "b": 4.903, "c": 12.217}, "sites": [["Pd", "2a", 0, 0, 0], ["Pd", "4j", 0.5, 0, 0.3744], ["Au", "4i", 0, 0, 0.2421], ["Au", "4j", 0.5, 0, 0.1297], ["Bi", "2c", 0.5, 0.5, 0]], "relaxed_in": "r²SCAN", "starting_structure": "a calculated one from the Alexandria database"}, "ground_state": {"method": "r²SCAN", "program": "our DFT code", "energy_above_hull_meV_per_atom": 87, "magnetic_order": "none"}, "run_times": {"this_property": ["Our DFT code, r²SCAN single point with Bader charges (8 atoms, 768 k-points): 77 s on 4 vCPUs (Intel Xeon)."]}}